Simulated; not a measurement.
{"formula": "La2Cu3Au2", "space_group": "C2/m", "property": "plasma frequency and Fermi velocity", "method": {"name": "r²SCAN", "program": "The DFT code and BoltzTraP2 26.3.1", "known_error": "In our tests on 28 metals, its plasma frequencies missed the measured ones by 13% in the median and were mostly too high, most of all in the magnets Fe and FeSn, at 1.7 and 2.6 times the measured."}, "notes": ["BoltzTraP2 interpolated the bands from 1063 irreducible k-points. The sums over the Fermi surface are at 300 K, without spin–orbit coupling. The plasma frequency is Drude's, unscreened. All electrons are taken to have one mean free path λ, which isn't calculated. Correlations that make electrons heavier are left out."], "values": {"plasma_frequency_eV": 3.73, "rms_fermi_velocity_1e5_m_per_s": 4.7, "resistivity_times_mean_free_path_1e-16_ohm_m2": 17.8, "lowest_plasma_frequency_eV": 3.24, "highest_plasma_frequency_eV": 3.98, "resistivity_times_mean_free_path_along_best_axis_1e-16_ohm_m2": 15.6, "resistivity_times_mean_free_path_along_worst_axis_1e-16_ohm_m2": 22.4}, "structure": {"cell": {"a": 10.476, "b": 4.381, "c": 6.731, "beta": 105.16}, "sites": [["La", "4i", 0.334, 0, 0.2758], ["Cu", "2a", 0, 0, 0], ["Cu", "4i", 0.0604, 0, 0.3738], ["Au", "4i", 0.3822, 0, 0.806]], "relaxed_in": "r²SCAN", "starting_structure": "a calculated one from the Alexandria database"}, "ground_state": {"method": "r²SCAN", "program": "dft", "energy_above_hull_meV_per_atom": 64, "magnetic_order": "none"}, "notes_on_the_results": {"notes": ["The plasma frequency is 3.98 eV along c, 3.91 along b and 3.24 normal to the bc plane, with a root mean square of 3.73. On their own k-mesh, these sums have 0.51 states per eV and atom at the Fermi level.", "The resistivity times λ is 15.6 × 10⁻¹⁶ Ω m² along c, 16.8 along b and 22.4 normal to the bc plane, with a harmonic mean of 17.8."]}, "run_times": {"this_property": ["r²SCAN single point with band energies, 5 runs (7 atoms, 288 k-points): from 12 s (bands at 164 k-points) to 31 s (bands at 1,063 k-points) on 16 vCPUs (Intel Xeon), summing to 1.7 min.", "BoltzTraP2, band interpolation and Boltzmann transport, 3 runs (7 atoms, 5 bands): from 4 s (164 irreducible k-points) to 7 s (1,063 irreducible k-points) on 4 vCPUs (Intel Xeon), summing to 15 s.", "Together these used 28 vCPU-minutes."]}}